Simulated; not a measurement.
{"material": "amorphous SiO₂/largely crystalline HfO₂ with an oxide layer of 75% B and 25% Nb", "family": "dipole layers between amorphous silica and largely crystalline hafnia", "design": {"dopant": "Nb", "codopant": "B", "share": 75}, "added_cations_1e14_per_cm2": {"B": 5.44, "Nb": 1.81}, "method": "Learned potentials made this structure. NEP89 quenched the two films, and PET-MAD relaxed them, and then, with every mass set to 25 u, melted the middle of the stack at 5000 K, held it at 3200 K for 4.5 ps, cooled it to 1400 K in 9 ps and then to 100 K, and relaxed it. r²SCAN at 500 eV (PAW, Γ point, dipole correction) then relaxed it for up to 12 steps, towards 0.12 eV/Å. Atoms tagged 0 stayed where the potentials put them, and those tagged 2 moved as one body. The undoped stacks' and crystalline oxides' values were calculated beforehand in the DFT code, with the same PAW files. A threshold shift is the vacuum step of a blank, which is the same stack with a layer of HfO₂, less this stack's.", "check_against_measurements": "This method missed its check: for six elements, differences between mean shifts were 0.32 V off, where 0.25 was allowed and predicting no change gives 0.44. That supports a large change's direction, and not its size. The other quantities are unchecked. No measured shift was compared for B. No measured shift was compared for Nb.", "limits": "There is no silicon channel, gate metal or fixed charge, and the layer was put at the interface by hand. The potentials have no explicit long-range electrostatics. PET-MAD's energies favour large dipoles more than r²SCAN's do, so it probably exaggerates differences between layers. The slab's free faces can set its gap. The melt's height is fixed by an assumed volume for each oxide, which the added thickness mostly repeats.", "note": "This is one small glass. Its step scatters from glass to glass by 0.6 to 1.2 V, depending on the layer, so only the mean of many is a prediction. A state's shares are as the DFT code divides it among the atoms, and another division would give other shares.", "zero_of_the_shifts": "The blank only adds HfO₂ to HfO₂, which should shift nothing, yet its vacuum step lies 0.26 ± 0.05 V from that of the stack with no layer, for an unknown cause. So the zero of these shifts is unsure by about that much, and those from the blank were mostly more negative than the measured ones. This layer's mean shift is negative from the blank and positive from the stack with no layer, so the calculation doesn't show which way it moves a threshold.", "threshold_shift_of_all_cells_V": {"mean": -0.099, "standard_error": 0.079, "cells": 126, "mean_from_the_stack_with_no_layer": 0.168}, "r2SCAN": {"vacuum_step_hafnia_less_silica_eV": -3.312, "slab_gap_eV": 1.587, "highest_filled_state_shares": {"O": 0.94, "Si": 0.04, "Hf": 0.0, "B": 0.01, "Nb": 0.0}, "lowest_empty_state_shares": {"O": 0.34, "Si": 0.01, "Hf": 0.07, "B": 0.01, "Nb": 0.57}, "threshold_shift_V": 2.285, "largest_force_left_eV_per_angstrom": 0.099, "dopants": {"B": {"effective_coordination_number": 2.92, "oxygen_bond_angstrom": 1.366, "share_of_its_oxygens_on_Si": 0.21, "share_of_its_oxygens_on_Hf": 0.36}, "Nb": {"effective_coordination_number": 4.66, "oxygen_bond_angstrom": 1.92, "share_of_its_oxygens_on_Si": 0.22, "share_of_its_oxygens_on_Hf": 0.44}}, "Si_O_Si_bridges": 46, "oxygens_on_one_Si": 5, "O_O_bonds": 0}, "structure_from_the_learned_potentials": {"cell_angstrom": [10.5, 10.5, 29.0], "elements": "O Si O Si O O O O O O Si O Si O O O O Si O Si O O O Si O O Si O O O O Si Si Si O O Si O Si O O O O O O O Si Si Si O Si O Si Si O Si O O O O Si O Si Si O O O O O O Si O O Hf O O O O O O O Hf O O Hf O O Hf Hf Hf Hf O O O O O Hf O O O O O Hf O Hf Hf Hf O Hf O Hf Hf O O O Hf O Hf Hf O O O O Hf O O O O O O Hf O O Hf O O Hf O O Hf Hf O O O O B O O B B O O O B O B O O Nb O Nb O O O B O", "tags": "1000110001011011010110111001100111110001110011100010011110000100000001001121121222111222111222112121122121211221121121122122122221122211211222111111111111111111111111", "positions_angstrom": [[0.863, 3.521, 10.186], [8.499, 0.38, 6.48], [6.005, 5.307, 8.072], [9.253, 5.872, 7.015], [6.95, 2.19, 12.039], [7.134, 3.596, 9.709], [2.183, 1.842, 8.261], [8.112, 10.235, 7.923], [0.698, 2.908, 6.341], [6.229, 8.912, 9.23], [9.8, 2.844, 7.188], [9.871, 5.737, 10.4], [0.988, 2.076, 9.384], [5.594, 0.103, 7.454], [3.532, 6.218, 10.953], [9.136, 0.886, 11.415], [1.512, 9.627, 7.93], [6.309, 7.854, 10.451], [10.091, 1.973, 8.524], [9.318, 7.172, 9.892], [4.624, 4.077, 10.105], [7.318, 10.379, 5.468], [6.858, 0.849, 9.885], [4.903, 5.256, 11.283], [7.004, 10.047, 12.139], [7.854, 5.862, 6.183], [1.434, 7.113, 6.166], [0.372, 9.802, 12.487], [2.963, 8.547, 9.816], [1.994, 0.681, 5.9], [9.397, 4.352, 7.554], [0.702, 8.345, 11.897], [0.167, 0.778, 11.913], [10.203, 5.886, 13.516], [10.418, 7.294, 12.849], [5.041, 8.361, 11.477], [5.011, 2.874, 6.265], [5.503, 6.865, 5.965], [4.252, 7.87, 5.973], [7.976, 7.724, 10.634], [2.293, 8.154, 12.162], [1.093, 1.001, 10.587], [9.069, 6.907, 8.279], [4.816, 9.271, 5.257], [0.055, 8.161, 10.392], [5.881, 6.327, 10.362], [7.323, 3.614, 11.323], [2.5, 8.381, 8.321], [2.096, 2.129, 6.656], [8.59, 2.023, 6.458], [3.524, 7.8, 11.144], [5.71, 4.23, 5.684], [5.738, 3.947, 8.949], [10.299, 4.361, 11.068], [8.946, 3.627, 11.49], [7.518, 0.858, 11.362], [0.45, 4.721, 12.58], [1.685, 7.072, 7.786], [0.053, 6.23, 6.047], [9.991, 10.393, 6.174], [1.025, 9.971, 6.4], [6.391, 4.698, 12.001], [6.66, 10.376, 8.636], [6.28, 5.552, 6.472], [3.852, 8.416, 7.44], [5.303, 1.534, 5.383], [3.381, 3.003, 6.231], [5.571, 2.79, 7.81], [1.128, 8.597, 5.571], [0.658, 1.773, 13.137], [5.718, 0.02, 5.831], [2.946, 6.941, 5.48], [9.953, 10.167, 18.208], [8.047, 9.137, 18.408], [6.398, 9.161, 21.923], [6.568, 5.336, 18.089], [1.015, 7.683, 19.596], [6.395, 3.914, 21.924], [2.572, 3.805, 14.071], [8.148, 3.588, 23.735], [8.147, 8.839, 23.736], [4.645, 5.028, 22.218], [2.899, 0.235, 18.097], [1.207, 0.008, 20.097], [9.976, 1.153, 19.588], [9.896, 9.162, 21.92], [1.154, 1.146, 23.683], [8.146, 10.277, 22.21], [0.86, 3.802, 18.132], [2.889, 1.614, 19.635], [8.033, 4.053, 17.614], [9.899, 1.188, 21.729], [4.648, 1.146, 23.682], [2.894, 3.915, 21.925], [4.69, 2.536, 19.873], [1.237, 8.307, 16.629], [4.648, 10.276, 22.211], [4.686, 10.5, 20.031], [1.145, 3.586, 23.743], [9.431, 7.623, 17.858], [9.332, 7.609, 15.361], [6.397, 6.438, 21.733], [2.896, 7.692, 23.314], [8.195, 5.233, 20.087], [2.896, 2.439, 23.31], [4.888, 4.009, 18.37], [9.897, 2.442, 23.311], [7.74, 4.317, 15.714], [1.403, 9.273, 18.438], [1.142, 8.839, 23.737], [1.146, 5.026, 22.217], [9.83, 6.496, 19.607], [6.495, 0.046, 18.056], [2.899, 1.192, 21.723], [8.125, 0.201, 20.025], [2.719, 6.293, 19.212], [4.642, 3.586, 23.738], [6.561, 6.511, 19.687], [4.66, 9.469, 18.146], [9.9, 3.911, 21.924], [8.14, 1.149, 23.68], [1.034, 5.157, 19.994], [1.153, 6.398, 23.687], [1.145, 10.278, 22.21], [8.23, 7.851, 19.967], [2.901, 6.442, 21.73], [2.895, 9.166, 21.928], [9.896, 6.438, 21.733], [8.148, 6.398, 23.688], [9.726, 5.199, 17.813], [6.291, 1.271, 19.636], [6.395, 1.188, 21.724], [4.648, 8.836, 23.736], [6.398, 7.69, 23.315], [2.866, 3.447, 18.496], [4.685, 3.864, 16.404], [9.897, 7.694, 23.312], [4.634, 5.493, 19.987], [3.247, 8.172, 18.73], [6.395, 2.441, 23.308], [8.148, 5.028, 22.215], [4.647, 6.395, 23.692], [1.034, 2.445, 19.694], [6.659, 2.785, 18.369], [0.498, 5.614, 14.943], [4.1, 5.097, 16.276], [4.202, 4.928, 12.807], [9.445, 2.674, 18.355], [6.071, 9.245, 15.524], [7.033, 9.524, 13.372], [1.518, 5.792, 17.576], [4.963, 9.16, 16.242], [8.651, 5.481, 13.808], [8.284, 8.364, 15.044], [3.739, 5.607, 15.07], [3.561, 4.798, 13.941], [8.091, 8.744, 13.758], [7.363, 8.801, 16.044], [0.178, 6.828, 16.526], [6.026, 9.742, 14.264], [0.839, 3.211, 14.378], [3.976, 5.766, 17.518], [9.424, 3.352, 14.428], [6.134, 8.127, 18.635], [8.536, 4.37, 14.626], [0.962, 2.998, 16.24]]}, "structure_after_r2SCAN": {"cell_angstrom": [10.5, 10.5, 29.0], "elements": "O Si O Si O O O O O O Si O Si O O O O Si O Si O O O Si O O Si O O O O Si Si Si O O Si O Si O O O O O O O Si Si Si O Si O Si Si O Si O O O O Si O Si Si O O O O O O Si O O Hf O O O O O O O Hf O O Hf O O Hf Hf Hf Hf O O O O O Hf O O O O O Hf O Hf Hf Hf O Hf O Hf Hf O O O Hf O Hf Hf O O O O Hf O O O O O O Hf O O Hf O O Hf O O Hf Hf O O O O B O O B B O O O B O B O O Nb O Nb O O O B O", "tags": "1000110001011011010110111001100111110001110011100010011110000100000001001121121222111222111222112121122121211221121121122122122221122211211222111111111111111111111111", "positions_angstrom": [[0.881, 3.494, 10.166], [8.499, 0.38, 6.48], [6.005, 5.307, 8.072], [9.253, 5.872, 7.015], [6.951, 2.189, 12.051], [7.133, 3.576, 9.7], [2.183, 1.842, 8.261], [8.112, 10.235, 7.923], [0.698, 2.908, 6.341], [6.242, 8.903, 9.223], [9.8, 2.844, 7.188], [9.859, 5.716, 10.406], [0.988, 2.048, 9.366], [5.594, 0.103, 7.454], [3.548, 6.206, 11.059], [9.112, 0.853, 11.392], [1.512, 9.627, 7.93], [6.31, 7.838, 10.429], [10.091, 1.973, 8.524], [9.314, 7.154, 9.885], [4.632, 4.076, 10.116], [7.318, 10.379, 5.468], [6.822, 0.834, 9.902], [4.928, 5.238, 11.295], [6.999, 10.06, 12.18], [7.854, 5.862, 6.183], [1.434, 7.113, 6.166], [0.322, 9.744, 12.481], [2.963, 8.499, 9.822], [1.994, 0.681, 5.9], [9.397, 4.352, 7.554], [0.707, 8.296, 11.896], [0.14, 0.702, 11.86], [10.174, 5.801, 13.466], [10.446, 7.221, 12.856], [5.059, 8.359, 11.471], [5.011, 2.874, 6.265], [5.503, 6.865, 5.965], [4.252, 7.87, 5.973], [7.976, 7.706, 10.635], [2.298, 8.162, 12.172], [1.07, 0.952, 10.555], [9.069, 6.907, 8.279], [4.816, 9.271, 5.257], [0.063, 8.119, 10.396], [5.868, 6.319, 10.345], [7.332, 3.595, 11.306], [2.5, 8.381, 8.321], [2.096, 2.129, 6.656], [8.59, 2.023, 6.458], [3.536, 7.793, 11.161], [5.71, 4.23, 5.684], [5.738, 3.947, 8.949], [10.294, 4.32, 11.018], [8.956, 3.574, 11.45], [7.495, 0.851, 11.365], [0.436, 4.64, 12.552], [1.685, 7.072, 7.786], [0.053, 6.23, 6.047], [9.991, 10.393, 6.174], [1.025, 9.971, 6.4], [6.444, 4.712, 11.99], [6.66, 10.376, 8.636], [6.28, 5.552, 6.472], [3.852, 8.416, 7.44], [5.303, 1.534, 5.383], [3.381, 3.003, 6.231], [5.571, 2.79, 7.81], [1.128, 8.597, 5.571], [0.644, 1.696, 13.088], [5.718, 0.02, 5.831], [2.946, 6.941, 5.48], [9.834, 9.94, 18.155], [7.931, 8.89, 18.342], [6.274, 8.92, 21.859], [6.472, 5.096, 18.022], [0.898, 7.454, 19.597], [6.272, 3.673, 21.86], [2.553, 3.7, 14.007], [8.025, 3.347, 23.671], [8.024, 8.598, 23.672], [4.522, 4.788, 22.154], [2.775, -0.02, 18.04], [1.079, -0.218, 20.044], [9.843, 0.929, 19.507], [9.773, 8.921, 21.856], [1.031, 0.905, 23.619], [8.023, 10.036, 22.146], [0.738, 3.562, 18.04], [2.764, 1.366, 19.558], [7.909, 3.809, 17.479], [9.776, 0.947, 21.664], [4.525, 0.905, 23.618], [2.771, 3.674, 21.861], [4.566, 2.281, 19.806], [1.168, 8.11, 16.577], [4.525, 10.035, 22.146], [4.571, 10.252, 19.97], [1.022, 3.345, 23.679], [9.361, 7.411, 17.822], [9.269, 7.446, 15.318], [6.274, 6.197, 21.669], [2.773, 7.451, 23.25], [8.083, 4.99, 20.043], [2.773, 2.198, 23.246], [4.761, 3.767, 18.309], [9.774, 2.201, 23.247], [7.635, 4.139, 15.592], [1.278, 9.026, 18.411], [1.019, 8.598, 23.673], [1.023, 4.786, 22.153], [9.725, 6.238, 19.534], [6.365, -0.189, 17.992], [2.776, 0.951, 21.658], [7.998, -0.042, 19.964], [2.601, 6.069, 19.193], [4.519, 3.345, 23.674], [6.444, 6.26, 19.616], [4.538, 9.216, 18.072], [9.777, 3.67, 21.86], [8.016, 0.908, 23.616], [0.917, 4.913, 19.959], [1.03, 6.158, 23.622], [1.022, 10.037, 22.145], [8.114, 7.594, 19.895], [2.778, 6.201, 21.666], [2.772, 8.926, 21.864], [9.773, 6.197, 21.669], [8.025, 6.157, 23.624], [9.584, 4.961, 17.728], [6.169, 1.031, 19.562], [6.272, 0.948, 21.66], [4.525, 8.595, 23.672], [6.274, 7.449, 23.251], [2.75, 3.186, 18.424], [4.573, 3.696, 16.346], [9.774, 7.453, 23.248], [4.53, 5.235, 19.948], [3.126, 7.939, 18.711], [6.272, 2.2, 23.244], [8.025, 4.787, 22.151], [4.524, 6.154, 23.628], [0.909, 2.197, 19.601], [6.537, 2.551, 18.296], [0.461, 5.463, 14.894], [4.0, 4.943, 16.244], [4.255, 4.828, 12.82], [9.318, 2.436, 18.261], [6.01, 9.071, 15.491], [7.005, 9.471, 13.373], [1.377, 5.599, 17.581], [4.89, 8.908, 16.184], [8.624, 5.392, 13.768], [8.224, 8.215, 15.002], [3.659, 5.496, 15.061], [3.547, 4.693, 13.905], [8.045, 8.642, 13.735], [7.296, 8.606, 16.018], [0.107, 6.643, 16.458], [5.993, 9.655, 14.272], [0.813, 3.129, 14.289], [3.857, 5.559, 17.513], [9.394, 3.249, 14.362], [6.01, 7.896, 18.605], [8.485, 4.247, 14.535], [0.905, 2.851, 16.17]]}, "run_times": ["melt and quench of 2 cells with the learned potential PET-MAD, 64 runs (166 atoms): 2,622 to 7,358 s each on 4 vCPUs (AMD EPYC, Intel Xeon).", "r²SCAN relaxation, 128 runs (166 atoms): 108 to 1,376 s each on 16 vCPUs (AMD EPYC, Intel Xeon).", "HSE06 single point, 4 runs (166 atoms): 600 to 848 s each on 16 vCPUs (AMD EPYC, Intel Xeon)."]}